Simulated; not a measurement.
{"formula": "K2MnP2S6", "space_group": "P2_1/c", "property": "magnetic ground state among collinear orders", "method": {"name": "r²SCAN+rVV10", "program": "dft", "known_error": "On insulators without a U in our tests, it told rightly whether a magnet has a net moment or is an antiferromagnet in 124 of 135, missed measured ordered moments by 0.4 μB on average, and gave an order to 9 of 22 that really have none. Its competing phases and elements may have used one too. Put on one zero, their energies agreed within 0.13 meV per atom in nine of ten, but about one magnetic run in fifty ended in another state."}, "notes": ["The moments are spins alone, and a site's is that within a sphere whose radius is about 0.4 of its atom's shortest bond.", "Without a U, the gap in r²SCAN+rVV10 of a compound with moments on an open d shell can be several times too narrow."], "caution": "Some of these results are doubtful; see the notes after them.", "values": {"magnetic_order": "antiferromagnetic", "kind_of_order_is_decided_in_this_method": true, "net_moment_μB_per_formula_unit": 0.0, "site_moments_μB": {"Mn": [4.38, -4.38]}, "list_of_orders": [{"order": "the ground state's order (spins opposed in all of the Mn–Mn pairs at 6.16 Å, all at 7.30 Å and all at 7.38 Å)", "energy_meV_per_magnetic_atom": -7.7}, {"order": "spins opposed in all of the Mn–Mn pairs at 6.16 Å, all at 7.30 Å and half at 7.38 Å", "energy_meV_per_magnetic_atom": -7.7}, {"order": "spins opposed in all of the Mn–Mn pairs at 6.16 Å, all at 7.30 Å and none at 7.38 Å", "energy_meV_per_magnetic_atom": -7.6}, {"order": "spins opposed in all of the Mn–Mn pairs at 6.16 Å, none at 7.30 Å and half at 7.38 Å", "energy_meV_per_magnetic_atom": -7.2}, {"order": "parallel spins", "energy_meV_per_magnetic_atom": 0}]}, "structure": {"cell": {"a": 6.158, "b": 12.076, "c": 8.488, "beta": 122.85}, "sites": [["K", "4e", 0.309, 0.1869, 0.5302], ["Mn", "2a", 0, 0, 0], ["P", "4e", 0.3476, 0.5364, 0.3634], ["S", "4e", 0.0645, 0.0791, 0.7427], ["S", "4e", 0.2145, 0.6701, 0.4305], ["S", "4e", 0.459, 0.0656, 0.263]], "relaxed_in": "r²SCAN+rVV10", "starting_structure": "a calculated one from the Materials Project"}, "ground_state": {"method": "r²SCAN+rVV10", "program": "dft", "energy_above_hull_meV_per_atom": 0}, "notes_on_the_results": {"notes": ["By their coarse meshes of k-points, the list's energies can be several meV off.", "Spins are opposed in all of the Mn–Mn pairs at 6.16 Å and in all at 7.30 Å. The spins form alternating (1 0 −2) layers, 4.2 Å apart. With its spins parallel, the net moment is 5.00 μB per formula unit, which counts the spin outside the spheres too.", "This is the lowest state found from eight collinear starts. The list's distances and energies, per Mn, are from rougher runs with fewer k-points, on the structure relaxed from parallel spins. With the full k-points, and relaxed only where that promised a gain, this state lies 7.7 meV per Mn below parallel spins. Relaxing this order promised next to no gain, so its structure is the one to which the parallel start relaxed. The list leaves out further states, from −0.9 up."]}}